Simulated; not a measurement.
{"material": "amorphous Ta₅₃Ti₂₈Nb₁₁Si₈ oxide", "family": "optical oxide films and glasses", "design": {"base": "Ta", "second": "Si", "second_percent": 8, "third": "Nb", "third_percent": 11, "fourth": "Ti", "fourth_percent": 28}, "nominal_atomic_percent": {"Nb": 3.31, "O": 69.88, "Si": 2.41, "Ta": 15.96, "Ti": 8.43}, "method": "The learned potential PET-MAD-S 1.6 cooled 6 melts of about 100 atoms (starting temperature 3800 to 4500 K) at 83 to 99 K/ps, with its pressure corrected to DFT's, to 45% of their starting temperature, and then to 300 K in a few ps. r²SCAN+rVV10 then relaxed each glass's atoms and volume at 0 K. Springs kept the hot anions from pairing. So fast a quench leaves more disorder than a real glass has, and the composition may really crystallise or unmix. VASP then calculated the cells in r²SCAN+rVV10 at one k-point, without spin. A cell counts as relaxed if no force is over 0.15 eV/Å. A learned potential proposes how the ions follow a strain or a field, and directions in which it slides are pinned. That can leave one cell's modulus a fifth too high. The moduli are Voigt's averages, an upper bound. Neighbours are counted within 1.32 times the cation's usual distance to its three nearest anions, and their means are over the cations. The mean bond length averages each kind of bond's median. The formation energy is from the elements' crystals and molecules, whose runs had their own cutoff and k-meshes, with no correction. The electrons' responses are plain r²SCAN's. The spectrum is of independent electrons on a finer mesh, with the empty bands raised by HSE06's shift. Tauc's line is fitted where α is 30,000 to 200,000 per cm, and no gap is given where it ends well below the cells' lowest transitions. The index is at 633 nm, from ε∞ in a finite field, with that spectrum's dispersion.", "check_against_measurements": {"summary": "Against measurements on dense films and bulk glasses of oxides and oxynitrides, this method's mean error, and its root-mean-square error in a change, were: density 1% low and 5% (45 cases); Young's modulus 18% low and 21% (29 cases); index 1% high and 3% (34 cases); dielectric constant κ 3% low and 37% (76 cases); Tauc gap 13% low and 23% (31 cases, and 1 with no value). Over amorphous materials of all sorts, they were 1% high and 2% for 50 bond lengths, and 1% high and 13% for 53 coordination numbers. No formation energy or thermal conductivity was compared.", "properties": {"density": {"bar": "met", "least_change_taken_as_resolved": "12%"}, "Young's modulus": {"bar": "missed, with an error in a change of 21% (23% among films), against a bar of 11% and 64% for predicting no change", "least_change_taken_as_resolved": "26%"}, "refractive index": {"bar": "missed, with an error in a change of 4.1% among films, against a bar of 3.5% and 19% for predicting no change", "least_change_taken_as_resolved": "7%"}, "dielectric constant κ": {"bar": "missed, with an error in a change of 37% (45% among films), against a bar of 15% and 90% for predicting no change", "least_change_taken_as_resolved": "57%"}, "Tauc gap": {"bar": "missed, with an error in a change of 23%, against a bar of 9% and 39% for predicting no change", "least_change_taken_as_resolved": "26%"}, "mean bond length": {"bar": "missed, with an error in a change of 2.7% among films, against a bar of 2% and 22% for predicting no change", "least_change_taken_as_resolved": "4%"}, "mean coordination number": {"bar": "missed, with an error in a change of 13% (15% among films), against a bar of 10% and 69% for predicting no change", "least_change_taken_as_resolved": "17%"}}}, "density_g_per_cm3": {"mean": 6.028, "standard_error": 0.09, "cells": 6}, "youngs_modulus_gpa": {"mean": 92.676, "standard_error": 4.947, "cells": 5}, "refractive_index": {"mean": 2.143, "standard_error": 0.014, "cells": 4}, "static_dielectric_constant": {"mean": 19.64, "standard_error": 0.995, "cells": 4}, "tauc_gap_ev": {"mean": 4.241, "standard_error": 0.026, "cells": 4}, "mean_coordination": {"mean": 5.472, "standard_error": 0.053, "cells": 6}, "mean_bond_length_angstrom": {"mean": 1.932, "standard_error": 0.006, "cells": 6}, "formation_energy_ev_per_atom": {"mean": -3.059, "standard_error": 0.005, "cells": 6}, "reuss_lower_bound_on_youngs_modulus_gpa": 83.559, "neighbours": {"Nb": {"O": {"number": 5.65, "median_distance_angstrom": 1.986}}, "O": {"Nb": {"number": 0.27, "median_distance_angstrom": 1.986}, "Si": {"number": 0.134, "median_distance_angstrom": 1.625}, "Ta": {"number": 1.328, "median_distance_angstrom": 1.965}, "Ti": {"number": 0.624, "median_distance_angstrom": 1.905}}, "Si": {"O": {"number": 4.0, "median_distance_angstrom": 1.625}}, "Ta": {"O": {"number": 5.781, "median_distance_angstrom": 1.965}}, "Ti": {"O": {"number": 5.22, "median_distance_angstrom": 1.905}}}, "spectrum": {"note": "Near and below the gap it includes the defect states that so fast a quench leaves.", "photon_energy_ev": [3.2, 3.7, 4.2, 4.7, 5.2, 5.7, 6.2, 6.7, 7.2], "epsilon_2": [0.0, 0.0, 0.032, 0.587, 2.201, 4.269, 5.294, 5.357, 5.111]}, "notes_on_the_results": {"remarks": ["Cell 5 gave no elastic constants. They came out unstable, which this method's noise can cause.", "HSE06's highest filled and lowest empty levels at Γ, which may be a defect's, lie 4.10, 4.27, 4.23, 4.37 eV apart in the cells. It puts the six levels on each side of the gap 1.14 eV further apart, on average, than r²SCAN does.", "Tauc's line is fitted to the cells' mean r²SCAN spectrum of independent electrons, raised by that much, where α is 30,000 to 200,000 cm⁻¹. α first reaches 10,000 cm⁻¹ at 4.40 eV and 100,000 cm⁻¹ at 4.90 eV.", "The cells' own indices are 2.110, 2.130, 2.169, 2.162, and those cells' mean density is 5.961 g/cm³."]}, "run_times": ["melt and quench on the learned potential PET-MAD-S 1.6 (with VASP's single points, to correct its pressure), 6 runs (96 to 103 atoms): 9,249 to 10,541 s each on 4 vCPUs (AMD EPYC).", "r²SCAN+rVV10 relaxation in VASP, 6 runs (96 to 103 atoms): 1,151 to 4,653 s each on 16 vCPUs (AMD EPYC).", "r²SCAN response to a field in VASP, 4 runs (96 to 100 atoms): 1,107 to 2,611 s each on 16 vCPUs (AMD EPYC, Intel Xeon).", "r²SCAN+rVV10 force constants in VASP, 4 runs (96 to 100 atoms): 476 to 704 s each on 16 vCPUs (AMD EPYC, Intel Xeon).", "r²SCAN+rVV10 elastic constants in VASP, 5 runs (96 to 100 atoms): 1,037 to 2,037 s each on 16 vCPUs (AMD EPYC).", "HSE06 levels in VASP, 4 runs (96 to 100 atoms): 189 to 343 s each on 16 vCPUs (AMD EPYC).", "r²SCAN optical spectrum in VASP, 4 runs (96 to 100 atoms): 587 to 1,101 s each on 16 vCPUs (AMD EPYC, Intel Xeon).", "r²SCAN+rVV10 elastic constants in VASP, with no result: 1,720 s on 16 vCPUs (AMD EPYC)."]}